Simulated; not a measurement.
{"formula": "La2VN2", "space_group": "C2/m", "property": "orbital make-up of the electronic states", "method": {"name": "r²SCAN, with Löwdin's projections of the states", "program": "our DFT code", "known_error": "In our tests on 61 crystals, our DFT code and VASP agreed within 0.05 eV on a centre and 1 point on a share nine times in ten, but another choice of orbitals often changes a share by 10 to 60% of itself, and typically moves a centre by 0.1 eV, or by 0.3 for an early metal's d and 0.7 for a metal's p."}, "notes": ["Our DFT code projects the states on free atoms' orbitals, made orthogonal by Löwdin's method, and our own script averages over energy, so counts and shares are approximate.", "A shell's centre is the mean energy of the middle 80% of its filled states, over all its element's atoms, and its marks are the means around their 10% and 90% points. Its count includes its share of the bonds, so a formally empty shell has one too.", "What a shell has below the lowest energy that is counted, as in the 2s bands of N, O and F, is left out, so its count can be short.", "Energies are from the Fermi level, and states are counted down to −12 eV. A shell may have gaps between its marks, so its centre is a mean and needn't be a level. Weight in a distant band can pull a mark far out, and the centre too.", "Densities of states are of both spins, and are converged to about 5%, except beside narrow peaks and in dips. Those at the Fermi level are averaged over about 0.1 eV, so beside a steep edge they take in its tail.", "The rest of the states lies in shells that aren't named, such as most elements' outer s, or in no orbital, as between the atoms. Most metals' empty p shells aren't projected on, so their neighbours' counts and shares take in part of that weight.", "The d shell of La is wide enough to take in part of the neighbours' states, so its weight in the filled states and at the Fermi level can be too high.", "The f shell of La is empty in the free atom, so its count is mixed in from other states, and its weight in the filled states and at the Fermi level depends much on the projection."], "caution": "The crystal's structure or ground state is in some doubt; see the notes after the results.", "structure": {"cell": {"a": 11.24, "b": 5.416, "c": 6.717, "beta": 120.24}, "sites": [["La", "4i", 0.0395, 0, 0.2928], ["La", "4i", 0.3191, 0, 0.8707], ["V", "4i", 0.3647, 0, 0.3726], ["N", "4i", 0.1879, 0, 0.1112], ["N", "4i", 0.4963, 0, 0.7075]], "relaxed_in": "r²SCAN", "starting_structure": "a calculated one from the Alexandria database"}, "values": {"filled_shells": {"La 5d": {"electrons_per_atom": 1.9, "centre_eV": -2.35, "lower_mark_eV": -4.8, "upper_mark_eV": -0.4}, "La 4f": {"electrons_per_atom": 0.2, "centre_eV": -2.23, "lower_mark_eV": -4.6, "upper_mark_eV": -0.2}, "V 3d": {"electrons_per_atom": 3.5, "centre_eV": -2.38, "lower_mark_eV": -4.9, "upper_mark_eV": -0.4}, "N 2p": {"electrons_per_atom": 3.9, "centre_eV": -4.02, "lower_mark_eV": -5.1, "upper_mark_eV": -3.1}}, "states_at_the_fermi_level_per_eV_per_atom": 0.56, "mean_states_per_eV_per_atom_in_ranges_from_the_fermi_level": {"−1.5 to 0 eV": 0.53, "−0.3 to 0 eV": 0.45, "0 to 0.3 eV": 0.71, "0 to 1.5 eV": 0.8}, "shares_at_the_fermi_level_percent": {"La 5d": 45, "V 3d": 32, "La 4f": 9, "N 2p": 6, "the rest": 8}, "states_at_the_fermi_level_per_eV_per_atom_of_its_element": {"La 5d": 0.63, "La 4f": 0.12, "V 3d": 0.89, "N 2p": 0.083}}, "ground_state": {"method": "r²SCAN", "program": "our DFT code", "energy_above_hull_meV_per_atom": 55, "magnetic_order": "antiferromagnetic", "kind_of_order_is_decided_in_this_method": false}, "notes_on_the_results": {"notes": ["Within 1.5 eV of the Fermi level the density of states, per eV and atom and averaged over about 0.1 eV, is highest (0.93) at +1.05 eV. Within 1.5 eV of the Fermi level it is lowest (0.35) at −0.40 eV.", "The remaining notes are on the crystal's structure and ground state.", "The magnetic order is undecided, since the lowest states are too close to rank with confidence. DFT often gives a metal weak moments that the real one lacks, so this one's may not be real."]}, "run_times": {"this_property": ["Our DFT code, r²SCAN single point with density of states (20 atoms, 8×8×8 k-mesh, 14×14×14 k-mesh for the density of states, spin-polarised): 6.7 min on 16 vCPUs (AMD EPYC)."]}}